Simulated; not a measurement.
{"formula": "Mg8In2Bi", "space_group": "C2/m", "property": "electric field gradients and quadrupole couplings", "method": {"name": "r²SCAN", "program": "dft", "known_error": "In our tests on 74 crystals, 83 quadrupole couplings of various elements lay typically 10% from the measured ones, and within 25% four times in five, though small ones can be far off."}, "notes": ["The gradients are for atoms at rest. Vzz is the tensor's principal value of largest size. A coupling is the size of eQVzz/h, for the isotope's tabulated quadrupole moment Q (Stone, IAEA, INDC(NDS)-0833, 2021, and for Bi arXiv:2503.19488). A site's number counts its element's sites in the structure's order. The gradients are calculated with harder PAW data than usual, which can change the gradients at elements other than Bi by about a tenth.", "Spin–orbit coupling is left out, which can move the gradients at and beside In and Bi. In our tests it moved some heavy elements' by next to nothing, and Bi's in Bi₂Se₃ by over half."], "caution": "Some of these results are doubtful; see the notes after them.", "structure": {"cell": {"a": 16.336, "b": 4.505, "c": 7.201, "beta": 105.75}, "sites": [["Mg", "4i", 0.0947, 0, 0.4626], ["Mg", "4i", 0.183, 0, 0.9148], ["Mg", "4i", 0.3563, 0, 0.8003], ["Mg", "4i", 0.4542, 0, 0.2787], ["In", "4i", 0.2763, 0, 0.3498], ["Bi", "2a", 0, 0, 0]], "relaxed_in": "r²SCAN", "starting_structure": "a calculated one from the Alexandria database"}, "values": {"sites": {"Mg1": {"Vzz_1e21_V_per_m2": 0.23, "asymmetry": 0.18, "isotope": "25Mg", "quadrupole_coupling_size_MHz": 1.08, "highest_NQR_line_MHz": 0.323}, "Mg2": {"Vzz_1e21_V_per_m2": 0.3, "asymmetry": 0.25, "isotope": "25Mg", "quadrupole_coupling_size_MHz": 1.45, "highest_NQR_line_MHz": 0.43}, "Mg3": {"Vzz_1e21_V_per_m2": -0.52, "asymmetry": 0.81, "isotope": "25Mg", "quadrupole_coupling_size_MHz": 2.51, "highest_NQR_line_MHz": 0.685}, "Mg4": {"Vzz_1e21_V_per_m2": -0.51, "asymmetry": 0.43, "isotope": "25Mg", "quadrupole_coupling_size_MHz": 2.45, "highest_NQR_line_MHz": 0.711}, "In": {"Vzz_1e21_V_per_m2": 5.44, "asymmetry": 0.54, "isotope": "115In", "quadrupole_coupling_size_MHz": 101, "highest_NQR_line_MHz": 16.5}, "Bi": {"Vzz_1e21_V_per_m2": 9.1, "asymmetry": 0.78, "Vzz_axis": "at 77° to its shortest bond (to Mg)", "isotope": "209Bi", "quadrupole_coupling_size_MHz": 92.9, "highest_NQR_line_MHz": 14.7}}}, "ground_state": {"method": "r²SCAN", "program": "dft", "energy_above_hull_meV_per_atom": 69, "magnetic_order": "none"}, "notes_on_the_results": {"notes": ["At Bi, a coarser mesh of k-points changes the gradient by 6%.", "By Löwdin's projections, Bi's p orbital along the axis of Vzz holds 1.49 electrons, and the two across it 1.52 each on average. These counts move charge from anions to cations, so they compare only between sites with like neighbours, and to about 0.03 electron. In our tests an imbalance of under 0.2 electron followed the gradient poorly.", "At Mg1, Mg2, Mg3, Mg4 and In, a coarser mesh of k-points may change the gradient by up to a quarter, or by 0.04 × 10²¹ V/m² where it is small.", "Where the asymmetry is near 1, Vzz's sign and axis say little."]}, "run_times": {"this_property": ["r²SCAN single point with electric field gradients, 2 runs (11 atoms, 800 eV cutoff): 26 s (392 k-points) and 53 s (800 k-points) on 16 vCPUs (AMD EPYC).", "r²SCAN single point (11 atoms, 392 k-points): 19 s on 16 vCPUs (AMD EPYC).", "Together these used 26 vCPU-minutes."]}}